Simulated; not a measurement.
{"material": "amorphous AlLaO₃ on Ga₂AsSb", "family": "amorphous insulators on silicon, germanium and other cubic channels", "design": {"channel": "Ga2AsSb", "host": "La", "guest": "Al", "share": 0.5, "nitrogen": 0}, "what": "one periodic stack of amorphous AlLaO₃ and Ga₂AsSb(001), with two interfaces", "formula": "Al29Ga48La29As20O99Sb20", "method": "A stack is periodic, with two abrupt interfaces on Ga₂AsSb(001), and has no native oxide, interlayer, hydrogen or fixed charge. Both of the channel's faces end in Ga. The insulator has just enough extra anions to take the electrons of the faces' cut bonds. The channel is an unstrained, ordered cell of eight atoms, and not a random alloy. The insulator was melted and quenched between the faces by the learned potential PET-MAD, with every mass set to 25 u, under restraints that keep the channel whole, its back bonds free of anions, the anions apart and the film unpolarised. Then r²SCAN relaxed it for up to about eight steps at one k-point, with the channel's inner planes held, and lined up the two sides by the potentials at their atoms. The insulator's edges are medians over 6 cells of the glass alone, which PET-MAD quenched and r²SCAN relaxed. They are from PBE0 with 1/ε∞ of exact exchange, in one snapshot of PET-MAD's zero-point and 300 K vibrations. The channel's edges are HSE06's at r²SCAN's lattice, with the valence edge raised as spin–orbit coupling raises r²SCAN's. The code is our DFT code, but for the channel's lattice and spin–orbit shift and the glass's ε∞, which are VASP's.", "check_against_measurements": {"summary": "This method failed its check, against internal photoemission from one group on 12 channels and photoemission from seven groups on silicon. Between channels, a change in the insulator's conduction edge over the channel's valence edge was 0.68 eV off (root mean square), where 0.5 was allowed and predicting no change gives 0.70. A change of insulator was 0.69 eV off for electrons, against 0.64, and 0.87 for holes, against 0.92. Without silica, both were about twice as far off as predicting no change. Against internal photoemission, the conduction edges of insulators other than silica lay 0.5 eV too low on silicon, on average, and 0.5 eV too high on germanium. Barriers for holes were 0.7 eV too high on average, and Al₂O₃'s and HfO₂'s on silicon 0.9 to 2.3 eV too high. Nine of the alloy channels weren't compared, SiGe among them. The channel's gap, which the barrier for electrons subtracts, is unchecked, as are the density, the permittivity and the bonds.", "properties": {}}, "caveats": ["The potential feels no long-range field, and it sets where the ions near the interface end up, and so the interface's dipole. Melting eight pairs again in r²SCAN moved their mean barriers by up to 0.7 eV, and the standard errors leave that out.", "A stack has a gap if r²SCAN gives it over 0.3 eV at its one k-point. The others are averaged in, and the mean is unsound if they are the majority.", "By our own rule, a cell is partly crystallised if its cations' strongest Bragg peak is over half a perfect crystal's. Glassy ones have 0.15 to 0.4 of it, and some lie between.", "The hybrid's gaps of these glasses can miss those of real films by about 2 eV either way. Silica's is 9.9 eV against a measured 8.9 (Afanas'ev and Stesmans, 2000)."], "this_stack": {"electron_barrier_ev": 2.59, "hole_barrier_ev": 3.147, "r2scan_gap_at_one_k_point_ev": 1.257}, "mean_of_all_stacks": {"electron_barrier_ev": 2.768, "hole_barrier_ev": 2.972, "percent_with_a_gap": 90.0}, "partly_crystallised": false, "strongest_bragg_peak_of_the_cations": 0.198, "mean_atom_of_the_channel_faces": {"bonds_to_insulator_anions": 1.938, "bonds_to_insulator_cations": 0.062, "bonds_along_the_face": 0.0, "share_with_under_four_bonds": 0.062}, "largest_force_left_ev_angstrom": 0.278, "quench_ps": 13.8, "structure_from_learned_potential": {"lattice_angstrom": [[11.814, 0.0, 0.0], [0.0, 11.814, 0.0], [0.0, 0.0, 34.233]], "sites_fractional": [["Ga", 0.9768, 0.9774, 0.4373], ["Ga", 0.2958, 0.2949, 0.44], ["Ga", 0.9847, 0.5056, 0.4368], ["Ga", 0.2441, 0.7807, 0.4287], ["Ga", 0.4774, 0.9705, 0.4227], ["Ga", 0.7723, 0.2986, 0.4371], ["Ga", 0.5128, 0.4775, 0.434], ["Ga", 0.7705, 0.7628, 0.4214], ["As", 0.1302, 0.3823, 0.3983], ["Sb", 0.3728, 0.1382, 0.3884], ["As", 0.1128, 0.884, 0.3865], ["Sb", 0.3774, 0.6251, 0.395], ["As", 0.6312, 0.3736, 0.3878], ["Sb", 0.877, 0.1362, 0.3946], ["As", 0.6243, 0.871, 0.3857], ["Sb", 0.8876, 0.6232, 0.3819], ["Ga", 0.0151, 0.2519, 0.3491], ["Ga", 0.2391, 0.0069, 0.3456], ["Ga", 0.0161, 0.756, 0.342], ["Ga", 0.2415, 0.5025, 0.3494], ["Ga", 0.5121, 0.2503, 0.3445], ["Ga", 0.7451, 0.0086, 0.3471], ["Ga", 0.5054, 0.7442, 0.3456], ["Ga", 0.7394, 0.5004, 0.344], ["As", 0.125, 0.125, 0.302], ["Sb", 0.375, 0.375, 0.302], ["As", 0.125, 0.625, 0.302], ["Sb", 0.375, 0.875, 0.302], ["As", 0.625, 0.125, 0.302], ["Sb", 0.875, 0.375, 0.302], ["As", 0.625, 0.625, 0.302], ["Sb", 0.875, 0.875, 0.302], ["Ga", 0.0087, 0.0, 0.2588], ["Ga", 0.2413, 0.25, 0.2588], ["Ga", 0.0087, 0.5, 0.2588], ["Ga", 0.2413, 0.75, 0.2588], ["Ga", 0.5087, 0.0, 0.2588], ["Ga", 0.7413, 0.25, 0.2588], ["Ga", 0.5087, 0.5, 0.2588], ["Ga", 0.7413, 0.75, 0.2588], ["As", 0.125, 0.375, 0.2157], ["Sb", 0.375, 0.125, 0.2157], ["As", 0.125, 0.875, 0.2157], ["Sb", 0.375, 0.625, 0.2157], ["As", 0.625, 0.375, 0.2157], ["Sb", 0.875, 0.125, 0.2157], ["As", 0.625, 0.875, 0.2157], ["Sb", 0.875, 0.625, 0.2157], ["Ga", 0.0087, 0.25, 0.1725], ["Ga", 0.2413, 0.0, 0.1725], ["Ga", 0.0087, 0.75, 0.1725], ["Ga", 0.2413, 0.5, 0.1725], ["Ga", 0.5087, 0.25, 0.1725], ["Ga", 0.7413, 0.0, 0.1725], ["Ga", 0.5087, 0.75, 0.1725], ["Ga", 0.7413, 0.5, 0.1725], ["As", 0.125, 0.125, 0.1294], ["Sb", 0.375, 0.375, 0.1294], ["As", 0.125, 0.625, 0.1294], ["Sb", 0.375, 0.875, 0.1294], ["As", 0.625, 0.125, 0.1294], ["Sb", 0.875, 0.375, 0.1294], ["As", 0.625, 0.625, 0.1294], ["Sb", 0.875, 0.875, 0.1294], ["Ga", 0.0051, 0.008, 0.0854], ["Ga", 0.2511, 0.24, 0.0871], ["Ga", 0.0175, 0.4941, 0.0871], ["Ga", 0.2391, 0.7515, 0.085], ["Ga", 0.5083, 0.0021, 0.0876], ["Ga", 0.7392, 0.2537, 0.0842], ["Ga", 0.5027, 0.5053, 0.0858], ["Ga", 0.7466, 0.7422, 0.0883], ["As", 0.1386, 0.3677, 0.047], ["Sb", 0.3828, 0.1223, 0.0398], ["As", 0.1378, 0.8956, 0.0418], ["Sb", 0.3611, 0.6168, 0.0397], ["As", 0.6194, 0.3877, 0.041], ["Sb", 0.8674, 0.1266, 0.0388], ["As", 0.6233, 0.8684, 0.0504], ["Sb", 0.8823, 0.6169, 0.0429], ["Ga", 0.034, 0.2435, 0.0032], ["Ga", 0.2333, 0.0407, 0.9894], ["Ga", 0.973, 0.802, 0.0193], ["Ga", 0.2627, 0.4552, 0.996], ["Ga", 0.4911, 0.2726, 0.9968], ["Ga", 0.7469, 0.9624, 0.0046], ["Ga", 0.5115, 0.7448, 0.0083], ["Ga", 0.71, 0.5416, 0.0002], ["O", 0.7014, 0.5877, 0.8061], ["La", 0.8823, 0.9821, 0.9244], ["O", 0.2044, 0.3315, 0.7324], ["Al", 0.3149, 0.9382, 0.7837], ["La", 0.7566, 0.5184, 0.8739], ["O", 0.0976, 0.8637, 0.723], ["O", 0.441, 0.6435, 0.5619], ["Al", 0.1527, 0.9698, 0.6937], ["Al", 0.7987, 0.8177, 0.4948], ["O", 0.8537, 0.8764, 0.4499], ["O", 0.4668, 0.6442, 0.7975], ["Al", 0.9665, 0.0252, 0.625], ["La", 0.6962, 0.1277, 0.6864], ["O", 0.246, 0.6676, 0.7014], ["Al", 0.2143, 0.2502, 0.5304], ["O", 0.5948, 0.6452, 0.8764], ["O", 0.9932, 0.3425, 0.6742], ["O", 0.1584, 0.1491, 0.8761], ["O", 0.9486, 0.3939, 0.5991], ["O", 0.7959, 0.182, 0.5584], ["O", 0.0891, 0.7038, 0.5513], ["O", 0.8502, 0.4026, 0.7354], ["Al", 0.0376, 0.3001, 0.6257], ["Al", 0.9716, 0.7869, 0.5695], ["Al", 0.589, 0.6663, 0.8254], ["O", 0.6032, 0.4588, 0.7388], ["O", 0.9565, 0.3474, 0.9749], ["Al", 0.3691, 0.6479, 0.6082], ["La", 0.7545, 0.3678, 0.5892], ["Al", 0.0612, 0.7256, 0.5006], ["O", 0.0891, 0.9753, 0.6479], ["La", 0.7693, 0.3017, 0.9499], ["O", 0.3488, 0.8923, 0.4396], ["O", 0.9011, 0.3979, 0.9016], ["O", 0.5284, 0.0505, 0.8283], ["Al", 0.8599, 0.4107, 0.6836], ["O", 0.0274, 0.5893, 0.4811], ["O", 0.8414, 0.4411, 0.4545], ["O", 0.4329, 0.9054, 0.5324], ["La", 0.9806, 0.1332, 0.5364], ["O", 0.7443, 0.3435, 0.6604], ["O", 0.0746, 0.3045, 0.5312], ["O", 0.7703, 0.4977, 0.9539], ["O", 0.8072, 0.1997, 0.8148], ["O", 0.0429, 0.6209, 0.8746], ["La", 0.9428, 0.8624, 0.7655], ["O", 0.1848, 0.3336, 0.6296], ["O", 0.6079, 0.9402, 0.6873], ["Al", 0.6915, 0.8221, 0.6948], ["O", 0.1499, 0.0981, 0.719], ["Al", 0.6101, 0.699, 0.6202], ["La", 0.4223, 0.8044, 0.6946], ["O", 0.18, 0.3969, 0.8591], ["O", 0.9267, 0.7928, 0.5189], ["Al", 0.7548, 0.5344, 0.4861], ["La", 0.5501, 0.4479, 0.6715], ["O", 0.4005, 0.4493, 0.8928], ["Al", 0.3429, 0.7196, 0.8034], ["La", 0.2602, 0.9958, 0.6088], ["O", 0.1875, 0.4872, 0.9494], ["La", 0.015, 0.2368, 0.7354], ["O", 0.205, 0.1062, 0.5498], ["O", 0.6886, 0.8909, 0.5165], ["O", 0.5815, 0.209, 0.9596], ["La", 0.272, 0.2963, 0.9137], ["Al", 0.7586, 0.8674, 0.8343], ["O", 0.2959, 0.9476, 0.6803], ["O", 0.6314, 0.6668, 0.9856], ["O", 0.698, 0.9728, 0.9543], ["O", 0.5141, 0.2412, 0.6829], ["O", 0.6156, 0.8181, 0.8261], ["O", 0.0127, 0.161, 0.6087], ["Al", 0.7731, 0.0973, 0.7796], ["La", 0.7217, 0.3601, 0.788], ["O", 0.0522, 0.0245, 0.4814], ["O", 0.7939, 0.9631, 0.7986], ["O", 0.7262, 0.7565, 0.6491], ["Al", 0.384, 0.8738, 0.9288], ["O", 0.8442, 0.6918, 0.9081], ["O", 0.4921, 0.9218, 0.8946], ["Al", 0.6772, 0.2016, 0.5253], ["O", 0.1695, 0.7973, 0.4769], ["La", 0.7491, 0.6082, 0.7403], ["La", 0.19, 0.9523, 0.8754], ["La", 0.2322, 0.2205, 0.8167], ["O", 0.8296, 0.0351, 0.6438], ["O", 0.6386, 0.1441, 0.7621], ["O", 0.0598, 0.6747, 0.7654], ["Al", 0.4859, 0.2095, 0.6322], ["Al", 0.9486, 0.7394, 0.8744], ["La", 0.4316, 0.447, 0.7701], ["O", 0.5982, 0.7183, 0.7156], ["O", 0.2908, 0.5275, 0.6176], ["O", 0.0594, 0.276, 0.7999], ["O", 0.4369, 0.2298, 0.8814], ["Al", 0.8149, 0.6391, 0.6339], ["O", 0.5061, 0.0299, 0.4698], ["O", 0.2481, 0.6246, 0.8226], ["O", 0.4489, 0.3492, 0.6155], ["La", 0.2624, 0.9994, 0.4894], ["O", 0.3588, 0.1348, 0.6345], ["Al", 0.5082, 0.3637, 0.8723], ["La", 0.2024, 0.4765, 0.6853], ["La", 0.2693, 0.5893, 0.8899], ["La", 0.7047, 0.9941, 0.5903], ["O", 0.6106, 0.327, 0.5432], ["Al", 0.5063, 0.9114, 0.843], ["O", 0.0146, 0.8718, 0.8867], ["O", 0.1264, 0.1463, 0.9748], ["O", 0.4818, 0.657, 0.6441], ["O", 0.301, 0.3537, 0.5531], ["O", 0.6879, 0.5704, 0.614], ["O", 0.3851, 0.4532, 0.7034], ["La", 0.3321, 0.1779, 0.7085], ["O", 0.8798, 0.8802, 0.9876], ["O", 0.8524, 0.5586, 0.6749], ["La", 0.4745, 0.447, 0.5276], ["O", 0.4718, 0.8125, 0.9626], ["O", 0.2912, 0.7876, 0.9024], ["O", 0.2129, 0.0136, 0.8089], ["O", 0.377, 0.8566, 0.8246], ["O", 0.5971, 0.0848, 0.5402], ["La", 0.9473, 0.2593, 0.8573], ["O", 0.9094, 0.6856, 0.5995], ["O", 0.8134, 0.5, 0.5326], ["O", 0.3631, 0.3459, 0.9773], ["O", 0.5811, 0.8156, 0.5905], ["O", 0.7447, 0.9215, 0.8812], ["O", 0.6479, 0.3476, 0.8923], ["O", 0.6119, 0.1399, 0.6215], ["O", 0.2601, 0.2095, 0.4833], ["O", 0.8744, 0.7711, 0.8297], ["O", 0.342, 0.7986, 0.6034], ["La", 0.5977, 0.116, 0.8994], ["Al", 0.1654, 0.7372, 0.7363], ["O", 0.8597, 0.103, 0.7379], ["Al", 0.4517, 0.7966, 0.5655], ["O", 0.7397, 0.221, 0.4805], ["O", 0.5429, 0.3941, 0.8229], ["O", 0.8228, 0.1565, 0.9077], ["O", 0.9573, 0.9342, 0.5825], ["La", 0.0051, 0.5011, 0.547], ["Al", 0.3043, 0.3821, 0.6035], ["Al", 0.5593, 0.9696, 0.5112], ["O", 0.4148, 0.0112, 0.7565], ["O", 0.6067, 0.506, 0.4781], ["O", 0.809, 0.8001, 0.7262], ["O", 0.758, 0.6854, 0.4727], ["Al", 0.5037, 0.1127, 0.7817], ["O", 0.2914, 0.9865, 0.9427], ["O", 0.4031, 0.3952, 0.4625], ["La", 0.6508, 0.7775, 0.924], ["La", 0.9795, 0.5191, 0.9423], ["La", 0.0648, 0.5177, 0.8149], ["O", 0.2879, 0.7996, 0.7625], ["O", 0.409, 0.2304, 0.7754], ["O", 0.8797, 0.4348, 0.8253]]}, "structure_after_r2scan": {"lattice_angstrom": [[11.814, 0.0, 0.0], [0.0, 11.814, 0.0], [0.0, 0.0, 34.233]], "sites_fractional": [["Ga", 0.9787, 0.9626, 0.4362], ["Ga", 0.296, 0.28, 0.4393], ["Ga", 0.9824, 0.4894, 0.4351], ["Ga", 0.2416, 0.7702, 0.4261], ["Ga", 0.4746, 0.963, 0.4208], ["Ga", 0.7649, 0.286, 0.435], ["Ga", 0.5118, 0.4653, 0.4336], ["Ga", 0.7694, 0.7522, 0.4201], ["As", 0.1295, 0.3719, 0.3975], ["Sb", 0.3756, 0.1332, 0.3868], ["As", 0.1107, 0.8762, 0.3847], ["Sb", 0.3786, 0.6172, 0.3951], ["As", 0.63, 0.3686, 0.3857], ["Sb", 0.8784, 0.128, 0.3952], ["As", 0.6243, 0.8646, 0.3852], ["Sb", 0.8884, 0.615, 0.3813], ["Ga", 0.0128, 0.2474, 0.3491], ["Ga", 0.2372, 0.0042, 0.3456], ["Ga", 0.0117, 0.7509, 0.3412], ["Ga", 0.2397, 0.4982, 0.3496], ["Ga", 0.5109, 0.2489, 0.3434], ["Ga", 0.7442, 0.0064, 0.3475], ["Ga", 0.5026, 0.74, 0.3455], ["Ga", 0.7372, 0.4981, 0.3434], ["As", 0.125, 0.125, 0.302], ["Sb", 0.375, 0.375, 0.302], ["As", 0.125, 0.625, 0.302], ["Sb", 0.375, 0.875, 0.302], ["As", 0.625, 0.125, 0.302], ["Sb", 0.875, 0.375, 0.302], ["As", 0.625, 0.625, 0.302], ["Sb", 0.875, 0.875, 0.302], ["Ga", 0.0087, 0.0, 0.2588], ["Ga", 0.2413, 0.25, 0.2588], ["Ga", 0.0087, 0.5, 0.2588], ["Ga", 0.2413, 0.75, 0.2588], ["Ga", 0.5087, 0.0, 0.2588], ["Ga", 0.7413, 0.25, 0.2588], ["Ga", 0.5087, 0.5, 0.2588], ["Ga", 0.7413, 0.75, 0.2588], ["As", 0.125, 0.375, 0.2157], ["Sb", 0.375, 0.125, 0.2157], ["As", 0.125, 0.875, 0.2157], ["Sb", 0.375, 0.625, 0.2157], ["As", 0.625, 0.375, 0.2157], ["Sb", 0.875, 0.125, 0.2157], ["As", 0.625, 0.875, 0.2157], ["Sb", 0.875, 0.625, 0.2157], ["Ga", 0.0087, 0.25, 0.1725], ["Ga", 0.2413, 0.0, 0.1725], ["Ga", 0.0087, 0.75, 0.1725], ["Ga", 0.2413, 0.5, 0.1725], ["Ga", 0.5087, 0.25, 0.1725], ["Ga", 0.7413, 0.0, 0.1725], ["Ga", 0.5087, 0.75, 0.1725], ["Ga", 0.7413, 0.5, 0.1725], ["As", 0.125, 0.125, 0.1294], ["Sb", 0.375, 0.375, 0.1294], ["As", 0.125, 0.625, 0.1294], ["Sb", 0.375, 0.875, 0.1294], ["As", 0.625, 0.125, 0.1294], ["Sb", 0.875, 0.375, 0.1294], ["As", 0.625, 0.625, 0.1294], ["Sb", 0.875, 0.875, 0.1294], ["Ga", 0.006, 0.0072, 0.0855], ["Ga", 0.2516, 0.2394, 0.0868], ["Ga", 0.0154, 0.4956, 0.0868], ["Ga", 0.2388, 0.7519, 0.0852], ["Ga", 0.5092, 0.0017, 0.0873], ["Ga", 0.7383, 0.2546, 0.084], ["Ga", 0.5043, 0.5047, 0.0861], ["Ga", 0.7472, 0.742, 0.088], ["As", 0.1366, 0.3676, 0.0475], ["Sb", 0.3873, 0.125, 0.0392], ["As", 0.1391, 0.8969, 0.0412], ["Sb", 0.3639, 0.619, 0.0411], ["As", 0.6203, 0.3889, 0.0404], ["Sb", 0.8684, 0.126, 0.0386], ["As", 0.6241, 0.8675, 0.0498], ["Sb", 0.882, 0.6183, 0.041], ["Ga", 0.0374, 0.2412, 0.0029], ["Ga", 0.2381, 0.0411, 0.99], ["Ga", 0.9747, 0.8033, 0.0171], ["Ga", 0.2647, 0.4594, 0.9991], ["Ga", 0.4901, 0.2787, 0.995], ["Ga", 0.748, 0.9604, 0.0038], ["Ga", 0.512, 0.7446, 0.0074], ["Ga", 0.7107, 0.5417, 0.9981], ["O", 0.6789, 0.5707, 0.8052], ["La", 0.8726, 0.9854, 0.922], ["O", 0.1855, 0.3285, 0.729], ["Al", 0.3169, 0.9288, 0.7868], ["La", 0.7396, 0.5138, 0.8742], ["O", 0.0988, 0.8406, 0.7206], ["O", 0.4423, 0.6129, 0.5602], ["Al", 0.1562, 0.9543, 0.6946], ["Al", 0.8028, 0.7983, 0.4936], ["O", 0.8558, 0.8614, 0.4488], ["O", 0.4594, 0.6548, 0.7928], ["Al", 0.9682, 0.0003, 0.6245], ["La", 0.7029, 0.1116, 0.6828], ["O", 0.2478, 0.6178, 0.72], ["Al", 0.2145, 0.2284, 0.5295], ["O", 0.578, 0.6462, 0.8745], ["O", 0.9877, 0.3168, 0.6751], ["O", 0.1432, 0.1511, 0.8759], ["O", 0.955, 0.3728, 0.5988], ["O", 0.7983, 0.1635, 0.5514], ["O", 0.0934, 0.6803, 0.5489], ["O", 0.8375, 0.3786, 0.7349], ["Al", 0.0362, 0.2752, 0.6269], ["Al", 0.9772, 0.7621, 0.5685], ["Al", 0.5788, 0.6659, 0.8235], ["O", 0.5963, 0.449, 0.7359], ["O", 0.9706, 0.3323, 0.9673], ["Al", 0.3709, 0.6218, 0.6075], ["La", 0.7596, 0.345, 0.5865], ["Al", 0.0636, 0.7047, 0.4988], ["O", 0.0915, 0.9577, 0.6485], ["La", 0.7759, 0.2956, 0.9509], ["O", 0.3418, 0.8867, 0.4341], ["O", 0.8742, 0.3863, 0.8992], ["O", 0.5257, 0.0464, 0.8267], ["Al", 0.855, 0.3865, 0.6834], ["O", 0.0302, 0.5688, 0.4789], ["O", 0.838, 0.4263, 0.4513], ["O", 0.4357, 0.8756, 0.5292], ["La", 0.9848, 0.1074, 0.5363], ["O", 0.744, 0.3185, 0.6578], ["O", 0.0745, 0.281, 0.5288], ["O", 0.7596, 0.4891, 0.9515], ["O", 0.8377, 0.2016, 0.8025], ["O", 0.0374, 0.6316, 0.8743], ["La", 0.9383, 0.8573, 0.7618], ["O", 0.185, 0.3056, 0.6308], ["O", 0.6147, 0.9184, 0.6869], ["Al", 0.7013, 0.7991, 0.6909], ["O", 0.1496, 0.0857, 0.7188], ["Al", 0.6105, 0.6715, 0.6182], ["La", 0.4456, 0.8201, 0.7058], ["O", 0.116, 0.4096, 0.8833], ["O", 0.9298, 0.7714, 0.5178], ["Al", 0.7545, 0.5175, 0.4847], ["La", 0.5515, 0.4212, 0.6684], ["O", 0.3748, 0.4418, 0.89], ["Al", 0.3327, 0.7148, 0.8072], ["La", 0.2611, 0.965, 0.6093], ["O", 0.1874, 0.5032, 0.9549], ["La", 0.0139, 0.2293, 0.7414], ["O", 0.2067, 0.084, 0.548], ["O", 0.6907, 0.8716, 0.514], ["O", 0.5767, 0.2225, 0.955], ["La", 0.2443, 0.2943, 0.9183], ["Al", 0.754, 0.8658, 0.8324], ["O", 0.2972, 0.9226, 0.6801], ["O", 0.629, 0.6654, 0.9837], ["O", 0.6941, 0.9709, 0.954], ["O", 0.5191, 0.2148, 0.6792], ["O", 0.6119, 0.8158, 0.8238], ["O", 0.0066, 0.1389, 0.6084], ["Al", 0.7815, 0.0908, 0.7747], ["La", 0.7039, 0.3469, 0.7893], ["O", 0.0554, 0.0071, 0.4798], ["O", 0.7922, 0.9608, 0.7969], ["O", 0.7289, 0.7341, 0.6451], ["Al", 0.3815, 0.8765, 0.9287], ["O", 0.8286, 0.6914, 0.9039], ["O", 0.4901, 0.9229, 0.8945], ["Al", 0.6718, 0.1818, 0.5224], ["O", 0.1687, 0.7788, 0.4742], ["La", 0.7528, 0.5897, 0.7408], ["La", 0.1817, 0.9573, 0.8771], ["La", 0.2627, 0.2142, 0.8178], ["O", 0.8277, 0.0052, 0.6404], ["O", 0.6426, 0.1344, 0.7605], ["O", 0.0442, 0.6693, 0.769], ["Al", 0.4881, 0.183, 0.629], ["Al", 0.9372, 0.7429, 0.8728], ["La", 0.4146, 0.4737, 0.7606], ["O", 0.6082, 0.6985, 0.7133], ["O", 0.2854, 0.5048, 0.6165], ["O", 0.0883, 0.3009, 0.8042], ["O", 0.4003, 0.2233, 0.8757], ["Al", 0.8179, 0.6145, 0.6322], ["O", 0.497, 0.0102, 0.4698], ["O", 0.2472, 0.6099, 0.8254], ["O", 0.4481, 0.3241, 0.6133], ["La", 0.2692, 0.9811, 0.4897], ["O", 0.3608, 0.1094, 0.6303], ["Al", 0.4723, 0.3557, 0.8645], ["La", 0.187, 0.4649, 0.6826], ["La", 0.2604, 0.5942, 0.8946], ["La", 0.7021, 0.966, 0.5879], ["O", 0.6098, 0.3061, 0.5432], ["Al", 0.5043, 0.908, 0.8433], ["O", 0.0035, 0.8758, 0.8848], ["O", 0.1387, 0.1527, 0.9747], ["O", 0.4854, 0.6242, 0.6417], ["O", 0.2967, 0.3334, 0.5528], ["O", 0.6931, 0.5451, 0.6115], ["O", 0.3748, 0.4071, 0.6962], ["La", 0.3206, 0.1947, 0.7023], ["O", 0.8815, 0.8821, 0.9858], ["O", 0.85, 0.5345, 0.6742], ["La", 0.4712, 0.4249, 0.5274], ["O", 0.4671, 0.8111, 0.9621], ["O", 0.2838, 0.7925, 0.9035], ["O", 0.2253, 0.0185, 0.8106], ["O", 0.373, 0.8492, 0.8284], ["O", 0.5962, 0.0622, 0.5384], ["La", 0.9573, 0.2632, 0.8563], ["O", 0.9166, 0.6593, 0.5984], ["O", 0.8175, 0.4796, 0.53], ["O", 0.3594, 0.3501, 0.9776], ["O", 0.5812, 0.7874, 0.5878], ["O", 0.7377, 0.921, 0.8791], ["O", 0.6206, 0.3354, 0.8737], ["O", 0.6154, 0.1149, 0.6181], ["O", 0.2637, 0.1926, 0.4822], ["O", 0.8674, 0.7684, 0.8269], ["O", 0.3408, 0.7703, 0.5993], ["La", 0.5889, 0.1237, 0.896], ["Al", 0.1605, 0.719, 0.7417], ["O", 0.8655, 0.0778, 0.7327], ["Al", 0.4517, 0.767, 0.5627], ["O", 0.706, 0.2082, 0.4744], ["O", 0.4722, 0.3767, 0.8134], ["O", 0.8056, 0.1568, 0.9039], ["O", 0.9669, 0.9095, 0.5816], ["La", 0.0098, 0.4784, 0.5455], ["Al", 0.3024, 0.358, 0.6038], ["Al", 0.559, 0.9468, 0.5094], ["O", 0.4351, 0.9628, 0.7579], ["O", 0.6062, 0.4899, 0.4771], ["O", 0.8171, 0.7777, 0.722], ["O", 0.7601, 0.6684, 0.4703], ["Al", 0.5074, 0.0877, 0.7768], ["O", 0.2914, 0.9908, 0.9424], ["O", 0.4, 0.3835, 0.4603], ["La", 0.645, 0.778, 0.9227], ["La", 0.9909, 0.5036, 0.9329], ["La", 0.0532, 0.5197, 0.8166], ["O", 0.2687, 0.7953, 0.7686], ["O", 0.3969, 0.1845, 0.7665], ["O", 0.869, 0.4391, 0.8231]]}, "definitions": "The barrier for holes is the channel's valence edge less the insulator's, and that for electrons is the insulator's conduction edge less the channel's. By our own rule, the glass's valence edge passes over one filled level for every 20 anions, which in oxides usually puts it 0.2 to 0.7 eV under the highest, and with nitrogen can put it further. Its conduction edge passes over up to as many empty levels that are spread over fewer than ten atoms.", "run_times": ["r²SCAN and HSE06 on the channel's crystal in our DFT code (8 atoms): 91 s on 16 vCPUs (AMD EPYC).", "melt, quench and vibrations of the glass with PET-MAD, 6 runs (105 atoms): 854 to 948 s each on 4 vCPUs (Intel Xeon).", "r²SCAN relaxation of the glass in our DFT code, 6 runs (105 atoms): 147 to 746 s each on 16 vCPUs (AMD EPYC, Intel Xeon).", "levels of the glass in our DFT code, once with HSE06 and twice with dielectric-dependent PBE0, 6 runs (105 atoms): 318 to 396 s each on 16 vCPUs (AMD EPYC, Intel Xeon).", "melt and quench of the insulator on the channel with PET-MAD, 10 runs (245 atoms): 863 to 1,622 s each on 16 vCPUs (AMD EPYC, Intel Xeon).", "r²SCAN relaxation of the stack in our DFT code, 10 runs (245 atoms): 279 to 621 s each on 16 vCPUs (AMD EPYC, Intel Xeon)."]}